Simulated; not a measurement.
{"formula": "Ta8Tc", "space_group": "I4/mmm", "property": "plasma frequency and Fermi velocity", "method": {"name": "r²SCAN", "program": "The DFT code and BoltzTraP2 26.3.1", "known_error": "In our tests on 28 metals, its plasma frequencies missed the measured ones by 13% in the median and were mostly too high, most of all in the magnets Fe and FeSn, at 1.7 and 2.6 times the measured."}, "notes": ["BoltzTraP2 interpolated the bands from 2079 irreducible k-points. The sums over the Fermi surface are at 300 K, without spin–orbit coupling. The plasma frequency is Drude's, unscreened. All electrons are taken to have one mean free path λ, which isn't calculated. Correlations that make electrons heavier are left out."], "structure": {"cell": {"a": 9.866, "c": 3.246}, "sites": [["Ta", "8h", 0.3381, 0.3381, 0], ["Ta", "8i", 0.3346, 0, 0], ["Tc", "2a", 0, 0, 0]], "relaxed_in": "r²SCAN", "starting_structure": "a calculated one from the Alexandria database"}, "values": {"plasma_frequency_eV": 6.07, "rms_fermi_velocity_1e5_m_per_s": 5.22, "resistivity_times_mean_free_path_1e-16_ohm_m2": 7.33, "lowest_plasma_frequency_eV": 5.19, "highest_plasma_frequency_eV": 7.53, "resistivity_times_mean_free_path_along_best_axis_1e-16_ohm_m2": 4.59, "resistivity_times_mean_free_path_along_worst_axis_1e-16_ohm_m2": 10.5}, "ground_state": {"method": "r²SCAN", "program": "dft", "energy_above_hull_meV_per_atom": 25, "magnetic_order": "none"}, "notes_on_the_results": {"notes": ["The plasma frequency is 5.19 eV in the ab plane and 7.53 along c, with a root mean square of 6.07. On their own k-mesh, these sums have 0.91 states per eV and atom at the Fermi level.", "The resistivity times λ is 10.5 × 10⁻¹⁶ Ω m² in the ab plane and 4.59 along c, with a harmonic mean of 7.33."]}, "run_times": {"this_property": ["r²SCAN single point with band energies (9 atoms, 375 k-points, bands at 78 k-points): 28 s on 4 vCPUs (Intel Xeon).", "r²SCAN single point with band energies, 9 runs (9 atoms, 375 k-points): from 11 s (bands at 320 k-points) to 34 s (bands at 1,039 k-points) on 16 vCPUs (Intel Xeon), summing to 2.6 min.", "BoltzTraP2, band interpolation and Boltzmann transport, 5 runs (9 atoms): from 8 s (12 bands, 134 irreducible k-points) to 34 s (12 bands, 2,079 irreducible k-points) on 4 vCPUs (AMD EPYC), summing to 74 s.", "Together these used 49 vCPU-minutes."]}}